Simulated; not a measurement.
{"formula": "Sr3SbBO3", "space_group": "P6_3/mmc", "property": "point defect", "of": {"defect": "La on Sr's site", "site": ["Sr", "2b", 0, 0, 0.25]}, "method": {"name": "r²SCAN supercell at one k-point, searched from several starting structures in PBEsol, corrected for its size, and set against HSE06's band edges", "program": "VASP 6.6.1, with our DFT code for the band edges and the permittivity, and pydefect 0.10.1 for the correction"}, "notes": ["Charges from +1 to −1 were calculated, in a supercell of 64 atoms whose images lie 10.7 Å apart. There, at one mean-value k-point, away from Γ, VASP relaxed eleven defect structures with PBEsol, and then, with r²SCAN, the best at each charge that the defect held. A relaxation stops, often at its first step in the second functional, once it is predicted to gain under 4 meV more in the first or 8 meV in the second, and that gain is counted. One that runs out of steps may have up to 50 meV left. The size correction (after Kumagai and Oba) uses a static permittivity of 10.4 to 11.3 by axis. Of two sites it is on the one that is lowest at a charge of +1, by 0.19 eV in PBEsol. Its other charges were started only there, and on another site its levels may differ.", "Where La has a partly filled d or f shell, its levels are less sure, since r²SCAN misplaces such a shell.", "The remaining notes are on the crystal's structure and ground state.", "The gap in r²SCAN is typically 20 to 30% too narrow, by our tests.", "With spin–orbit coupling a gap in r²SCAN is usually too narrow, so it needn't be nearer the real one than the gap without."], "caution": "Some of these results are doubtful; see the notes after them.", "values": {"host_band_gap_eV": 2.93, "stable_charges": [1, 0], "further_charges_may_be_stable": true, "transition_levels": [{"charges": "+1/0", "above_valence_band_eV": null, "below_conduction_band_eV": null}], "formation_energy_with_fermi_level_at_valence_band_top_eV": {"+1": -1.19, "0": null, "-1": 4.42}, "formation_energy_with_fermi_level_in_mid_gap_eV": 0.27, "growth_for_these_energies": {"favours_the_defect": "most", "chemical_potentials_from_elements_at_0_K_eV": {"La": -1.87, "Sr": -1.42}, "in_equilibrium_with": ["solid LaB₆ from the Materials Project", "solid La₂O₃ from the Materials Project", "solid La₂SbO₂ from our own calculations", "solid La₃SbO₃ from the Materials Project"]}, "unpaired_electrons": {"+1": 0, "0": 1}}, "structure": {"cell": {"a": 5.344, "c": 13.673}, "sites": [["Sr", "2b", 0, 0, 0.25], ["Sr", "4f", "1/3", "2/3", 0.6112], ["Sb", "2a", 0, 0, 0], ["B", "2c", "1/3", "2/3", 0.25], ["O", "6h", 0.4829, 0.9658, 0.25]], "relaxed_in": "r²SCAN", "starting_structure": "a calculated one, made by putting other elements into a structure from the Materials Project or the Crystallography Open Database and relaxing it with the learned potential PET-OMat"}, "ground_state": {"method": "r²SCAN", "program": "our DFT code", "energy_above_hull_meV_per_atom": 0, "magnetic_order": "none"}, "notes_on_the_results": {"notes": ["Aligned by the mean electrostatic potential, HSE06's valence-band top lies 0.24 eV below r²SCAN's, and its conduction-band bottom 0.12 eV above r²SCAN's, whose gap is 2.57 eV with the supercell's settings. These values leave out spin–orbit coupling, which narrows the ground state's gap by 0.15 eV. Unless it is said below, a deep level stays put while those edges move, so its depth changes by that edge's shift.", "It isn't known whether the defect can turn negative.", "At a charge of +1, it has 6 O at 2.62 Å, 3 B at 3.06 Å and 2 Sb at 3.36 Å, where Sr had 6 O at 2.68 Å, 3 B at 3.09 Å and 2 Sb at 3.42 Å. At a charge of 0 the defect has the localised electron. 67% of its orbital is on one La. The La's 6 bonds to O, of 2.62 Å, lengthen by between 0.00 and 0.09 Å, and its 2 bonds to Sb, of 3.36 Å, lengthen by 0.04 Å.", "The following capture's numbers are only for information, and aren't settled, since the energy of one of its two charges isn't. At a charge of 0 the defect can capture a hole from the valence-band top, which frees 2.36 eV. The atoms then move, by 1.8 amu^½ Å in mass-weighted distance, and give 0.36 eV to phonons, so the emission peaks at 1.99 eV. Of that relaxation, 0.16 eV is the correction for the cell's size, mostly for the ions' polarisation beyond it. The motion and its forces are only those within the cell. By the forces that set off that motion, the phonons' mean energy is 49 meV, and so the Huang–Rhys factor is 7.4. That makes the band 0.32 eV wide at half its height in the cold, and 0.37 eV at 300 K. The two states' parabolas cross 2.7 eV up, which is the classical barrier to capture without light. Any error in HSE06's gap passes into these energies.", "At a charge of 0 the electron settles on La, whose empty 4f levels r²SCAN puts too low, so that charge's energy and levels aren't settled.", "These numbers aren't settled, and are only for information. With the Fermi level at the valence-band top, the formation energy came out at 1.17 eV at a charge of 0. A localised carrier's energy is from an orbital of the distorted cell without it, and moves with its band edge from r²SCAN to HSE06. Counted from the valence-band top, the runs put the level (+1/0) at 2.36 eV.", "O₂ is taken as no richer than at 1000 K and 1 bar, and all else is at 0 K. With the Fermi level less than 1.19 eV above the valence-band top its energy is below zero, so it would form until it had pushed the Fermi level back.", "Only the nearest neighbours are listed, so longer bonds may be left out. HSE06 often makes so wide a gap too narrow, by a few tenths of an eV or, in the widest, by over 2 eV, so levels may lie further from one edge or both than is given, and one just inside the true gap may be missed. The edges' error also passes into the formation energies of charged states, and of those with a shallow or localised carrier."], "on_the_method": {"known_error": "Twenty donors' levels were 0.15 eV from measured ones on average, but the seven deeper than 0.1 eV were 0.4 off and the worst 1.4; formation energies were 0.5 eV off for Schottky and Frenkel pairs, nearly all in halides, and a like calculation of neutral oxygen vacancies was 0.8 eV off."}}, "run_times": {"this_property": ["Our DFT code, r²SCAN single point (16 atoms, 50 k-points): 6 s on 4 vCPUs (AMD EPYC 9R45).", "Our DFT code, HSE06 single point with band energies (16 atoms, 50 k-points, bands at 3 k-points): 56 s on 16 vCPUs (AMD EPYC).", "Our DFT code, r²SCAN single point with band energies (16 atoms, 108 k-points, bands at 4 k-points): 11 s on 4 vCPUs (Intel Xeon Platinum 8375C).", "Our DFT code, r²SCAN DFPT Γ-point phonons, permittivity and Born charges with their ground state (16 atoms, 50 k-points, further k-points of its own for the field's response): 5.2 min on 4 vCPUs (Intel Xeon Platinum 8175M).", "pydefect, finite-size charge corrections, 16 runs: 2 to 5 s each on 4 vCPUs (AMD EPYC), summing to 43 s.", "Its runs, timed or not, include those on the perfect crystal, and any on an element, but not those behind its hull of competing phases."]}}